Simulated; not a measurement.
{"property": "binding energies and charge levels of a defect pair", "host": "zinc-blende GaSb", "formula": "GaSb", "space_group": "F-43m", "defect": "Zn on a site of Ga next to Zn on a site of Ga", "symbol": "Zn_Ga–Zn_Ga", "method": "The defects' values and the gaps are calculated by DFT, and not measured. The main ones are the hybrid HSE06's, with r²SCAN's beside them where those were obtained. The program is the DFT code, a plane-wave PAW code, at 420 eV, with one mean-value k-point in each supercell. In every functional the cell is held at r²SCAN's lattice, and the host's sites and the distances between them are r²SCAN's. At each charge r²SCAN relaxed many starts in the small cell (sites, bonds made or broken, spins and random moves), and the best of those in the main cell. HSE06 then relaxed the best few at the charges that might be stable, with further starts where a carrier might settle on one atom. In the main cell the lowest states' energies add r²SCAN's change from that k-point to a 2×2×2 mesh. Charged cells have Kumagai and Oba's correction (Phys. Rev. B 89, 195205), by our own code, with the static permittivity. Band edges are the perfect crystal's in the same functional, a hybrid's from a coarse mesh plus r²SCAN's change to a fine one, and they aren't shifted to the measured gap. As a check of the size, r²SCAN's lowest structures were relaxed again in the large cell. There is no spin–orbit coupling, dispersion term or vibrational energy. Each run's spin is collinear and fixed. Open shells with no net spin were tried only on dangling bonds in a covalent crystal, or where some moments had turned over by themselves. Holes on separate anions were mostly tried only with parallel spins, so their net spin is undecided.", "known_error": "Against 60 measured levels of pairs, most of them in Si and none a deep one in an oxide, this method's HSE06 missed by 0.09 eV on average and by at most 0.42, so close levels or spins may be in the wrong order, and 14 of the 60 came out metastable or at or beyond a band's edge. Against 18 measured binding energies HSE06 missed by 0.21 eV on average and by at most 0.74, nearly always binding too strongly. Other functionals' values weren't checked against measurements. Levels in wide-gap oxides and nitrides are probably less sure, since they move with the share of exact exchange. The large cell moved about 95% of r²SCAN's levels and bindings by 0.09 eV or less, though it tends to move a layered host's further. Searching 61 defects again, with three times the random moves, found a lower state in HSE06 for 5 of them, by 0.2 to 0.5 eV, and at 7 of 183 stable charges.", "definitions": "The two parts are nearest neighbours of their kinds of site, and an interstitial lies beside its partner or on an atom beside it. A binding energy is the separate parts' energy less the pair's, so it's positive where they attract. At a fixed charge the parts share it in the cheapest way that their counted states allow, which may leave a hole (h⁺) or an electron (e⁻) to the crystal. At a given Fermi level each has its own stable charge, and electrons come and go at that level. A neutral defect is the lowest of its neutral state and its charged ones with their carriers given to the crystal, at the band's edge or self-trapped. Each charge has the lowest sites, shape and spin that were found for it, so a level may join states on unlike sites. Levels are thermodynamic. Stable charges, structures and unlabelled values are HSE06's. A level at or just beyond an edge is of a localised state, and may lie inside the real gap, above all where HSE06's is too narrow. Another functional's values are for the same charges, from its own valence band, and may lie outside its own gap. They're left out where no such state was obtained in it, or its lowest isn't counted. A state isn't counted if a carrier has over 30% of its weight spread on the far half of the atoms, so shallow, hydrogen-like levels are missing, and such a donor or acceptor shows as charged across the gap. Nor is one in which the host breaks down at an extreme charge, by joining its anions with more holes than the parts bring or by further atoms leaving their sites, though most that have a milder charge's shape do count, as do most pairs with v_O at +2. Such states weren't searched in full. A state's energy is its cell's less the perfect cell's, with its electrons exchanged at the valence band's top and no reservoir for its atoms. Its nearest atoms are in Å from its middle. An atom's moment is the spin in its share of the cell, which can be a neighbour's dangling bond's. A small v is a vacancy.", "notes_with_values_in_HSE06_unless_they_name_another_method": [], "band_gap_eV": {"HSE06": 0.76, "r2SCAN": 0.41}, "binding_energies": {"at_fixed_charge": [{"reaction": "Zn_Ga(-1) + Zn_Ga(-1) → Zn_Ga–Zn_Ga(-2)", "binding_eV": {"HSE06": -0.23, "r2SCAN": -0.22, "r2SCAN_in_the_large_cell": -0.22}}], "by_fermi_level_in_HSE06": [{"fermi_level": "the valence band's top", "reaction": "Zn_Ga(-1) + Zn_Ga(-1) → Zn_Ga–Zn_Ga(-2)", "binding_eV": {"HSE06": -0.23}}, {"fermi_level": "mid-gap", "reaction": "Zn_Ga(-1) + Zn_Ga(-1) → Zn_Ga–Zn_Ga(-2)", "binding_eV": {"HSE06": -0.23}}, {"fermi_level": "the conduction band's bottom", "reaction": "Zn_Ga(-1) + Zn_Ga(-1) → Zn_Ga–Zn_Ga(-2)", "binding_eV": {"HSE06": -0.23}}], "between_neutral_defects_in_HSE06": {"binding_eV": {"HSE06": -0.23}, "with_their_carriers_in_the_crystal": ["Zn_Ga–Zn_Ga(-2)", "Zn_Ga(-1)"]}, "further_apart_in_r2SCAN": {"charge": -2, "about": "Some pairings beyond nearest neighbours, on the nearest pair's kinds of site, each relaxed once at its spin, with no search. A negative energy means that it's bound more strongly.", "pairings": [{"sites_apart_Å": 6.13, "energy_above_the_nearest_pair_eV": {"r2SCAN": -0.08}}]}}, "stable_charges_in_HSE06": [-2], "charge_transition_levels": [], "parts_alone": {"Zn_Ga": {"stable_charges_in_HSE06": [-1], "charge_transition_levels": []}}, "states": [{"method": "HSE06, with r²SCAN's change to the finer mesh in its energy", "charge": -2, "stable_for_fermi_levels_eV": [0.0, 0.76], "net_spin_μB": 0, "structure": "One Zn lies on a 4-fold site of Ga, with 4 Sb at 2.61 to 2.64 Å. One Zn lies on a 4-fold site of Ga, with 4 Sb at 2.61 to 2.64 Å. Those two atoms are 4.31 Å apart.", "energy_eV": {"HSE06": 930.428}, "of_which_Kumagai_Oba_correction_eV": 0.291, "nearest_atoms": ["Zn -1.52 -1.52 0.00", "Zn 1.52 1.52 0.00", "Sb -0.01 0.01 1.47", "Sb 3.05 3.06 1.48", "Sb -3.06 -3.05 1.48", "Sb -0.02 -3.03 -1.55", "Sb 3.03 0.02 -1.55", "Sb -3.04 -0.01 -1.55", "Sb 0.01 3.04 -1.55"]}], "search": {"charges_tried": [-4, -3, -2, -1, 0], "r2SCAN_relaxations_in_the_small_cell": 197, "r2SCAN_relaxations_in_the_main_cell": 5, "HSE06_relaxations": 1}, "host_crystal": {"lattice": "relaxed in r²SCAN", "primitive_cell_Å": ["3.0663 -3.0663 0.0000", "-3.0662 0.0000 -3.0659", "3.0663 3.0663 0.0000"], "atoms_Å": ["Ga 3.0663 3.0663 0.0000", "Sb 1.5332 -1.5332 -1.5330"], "static_permittivity_in_r2SCAN_xx_yy_zz": [16.8, 16.8, 16.8], "supercells": {"small": {"atoms": 64, "nearest_image_Å": 12.3}, "main": {"atoms": 216, "nearest_image_Å": 18.4, "matrix": [[3, 6, 3], [3, 0, 3], [3, 0, -3]], "k_point": [0.23, -0.23, -0.25]}, "large": {"atoms": 384, "nearest_image_Å": 24.5}}}, "run_times": ["search of many r²SCAN relaxations, four at a time, in the small cell, 7 runs (64 atoms): 848 to 2,047 s each on 16 vCPUs (AMD EPYC).", "r²SCAN relaxation, in the main cell, 7 runs: 6 to 12 s each on one H100.", "HSE06 band edges, in the primitive cell (2 atoms): 10 s on 32 vCPUs (AMD EPYC).", "r²SCAN band edges, in the primitive cell, 2 runs (2 atoms): 6 to 26 s each on 32 vCPUs (AMD EPYC).", "HSE06 relaxation, in the main cell, 2 runs: 19 to 22 s each on one H100.", "r²SCAN single point, in the main cell on 2×2×2 k-points, 4 runs: 13 to 14 s each on one H100.", "r²SCAN single point, in the main cell: 6 s on one H100.", "r²SCAN relaxation, in the large cell, 2 runs: 14 to 17 s each on one H100."]}